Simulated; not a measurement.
{"formula": "SrTa3Se6", "space_group": "P6_3/mcm", "property": "relaxed structure and formation energy", "method": {"name": "r²SCAN+rVV10", "program": "dft"}, "notes": ["A learned potential took the relaxation's first steps, and DFT finished it. No distortion of lower symmetry was looked for, except any that an order of spins or orbitals brings, so the crystal may be unstable against one.", "The values with spin–orbit coupling rest on a further run, with no atom moved. All the others leave it out.", "The hull is built from a list of measured and predicted phases of these elements, in the same method. Most of those were relaxed by a learned potential and then loosely by DFT, which in a few left the potential's cell as it was.", "In our tests the cohesive energies of 22 transition metals missed by 0.4 eV per atom on average, and a compound carries its elements' errors in proportion.", "The states at the Fermi level are averaged over about 0.1 eV.", "A label such as Ta1 counts that element's sites, in the structure's order.", "The formation energy is relative to fcc Sr (ferromagnetic in r²SCAN+rVV10, unlike the real metal; the moments lower that metal by about 8 meV per Sr atom), bcc Ta and trigonal Se.", "Our list of phases has no other structure of this formula, so none was compared."], "values": {"formation_energy_eV_per_atom": -1.23, "energy_above_hull_meV_per_atom": 0, "cohesive_energy_eV_per_atom": 5.55, "band_gap_eV": 0.0, "states_at_fermi_level_per_eV_per_atom": 0.37, "unenhanced_sommerfeld_coefficient_mJ_per_K2_per_mol_of_atoms": 0.88, "density_g_per_cm3": 7.49, "volume_Å3_per_atom": 24.49, "magnetic_order": "none", "formation_energy_with_spin_orbit_eV_per_atom": -1.228, "band_gap_with_spin_orbit_eV": 0.0, "states_at_fermi_level_with_spin_orbit_per_eV_per_atom": 0.37, "dimensions_of_bonding": 3, "is_polar": false, "nearest_neighbours_Å": {"Ta–Se": 2.59, "Sr–Se": 3.04}, "neighbours": {"Sr": "6 Se at 3.04 Å", "Ta1": "6 Se at 2.62 Å and 6 Ta at 3.47 Å [TaSe₆ trigonal prism]", "Ta2": "6 Se at 2.59 Å and 6 Ta at 3.47 Å [TaSe₆ trigonal prism]", "Se": "3 Ta (2 at 2.59 and 1 at 2.62 Å) and 1 Sr at 3.04 Å"}, "shortest_distances_of_other_pairs_Å": {"Sr–Ta": 3.91}, "lowest_mixture_of_other_formulas": [{"formula": "SrTa4Se8", "space_group": "P6_3/mmc", "share_of_atoms": 0.91, "formation_energy_eV_per_atom": -1.169, "structure_is_by_analogy": true}, {"formula": "SrSe", "space_group": "Fm-3m", "share_of_atoms": 0.06, "formation_energy_eV_per_atom": -2.388, "structure_is_from": "the Materials Project"}, {"formula": "Ta2Se", "space_group": "P4/nmm", "share_of_atoms": 0.03, "formation_energy_eV_per_atom": -0.535, "structure_is_from": "the Materials Project"}], "energy_above_that_mixture_meV_per_atom": -7}, "structure": {"cell": {"a": 6.016, "c": 15.625}, "sites": [["Sr", "2b", 0, 0, 0], ["Ta", "2a", 0, 0, 0.25], ["Ta", "4c", "1/3", "2/3", 0.25], ["Se", "12k", 0.3383, 0, 0.1443]], "relaxed_in": "r²SCAN+rVV10", "before_relaxation": {"source": "a guess, made by putting other elements into another crystal's structure, and relaxing or resizing it with learned potentials", "space_group": "P6_3/mcm", "cell": {"a": 6.09, "c": 15.647}, "sites": [["Sr", "2b", 0, 0, 0], ["Ta", "2a", 0, 0, 0.25], ["Ta", "4c", "1/3", "2/3", 0.25], ["Se", "12k", 0.3374, 0, 0.1449]]}}, "notes_on_the_results": {"notes": ["Through its 6 Se, Sr shares faces with 2 Ta, and corners with 12 Ta. Through its 6 Se, Ta1 shares faces with 2 Sr, and edges with 6 Ta. Through its 6 Se, Ta2 shares edges with 6 Ta, and corners with 6 Sr.", "The relaxed crystal is itself among the listed phases, one built by analogy with a form of PbTa₃S₆.", "No lower state came from starting with parallel or opposed spins."], "on_the_method": {"known_error": "On compounds with a large volume per atom in our tests, it missed measured formation enthalpies by 0.06 eV per atom and volumes by 1.7% on average. Its competing phases and elements may have used any of our builds. Put on one zero, their energies agreed within 0.13 meV per atom in nine of ten, but about one magnetic run in fifty ended in another state."}}, "run_times": {"relaxation_and_ground_state": ["The learned potential PET-MAD, first guess at the structure, which DFT may not use (20 atoms): 13 s on 4 vCPUs (AMD EPYC).", "r²SCAN+rVV10 single point, 2 runs (20 atoms): 17 s (108 k-points, light settings) and 43 s (32 k-points, spin-polarised) on 4 vCPUs (Intel Xeon).", "r²SCAN+rVV10 single point, 10 runs: from 7 s (20 atoms, 108 k-points, spin-polarised, light settings) to 54 s (40 atoms, 54 k-points, spin-polarised, light settings) on 16 vCPUs, summing to 4.3 min.", "r²SCAN+rVV10 relaxation, 2 runs (20 atoms): 20 s (108 k-points, 5 steps) and 32 s (256 k-points, 4 steps) on 16 vCPUs (Intel Xeon).", "r²SCAN+rVV10 single point with band energies (20 atoms, 147 k-points, bands at 72 k-points): 46 s on 16 vCPUs (Intel Xeon).", "r²SCAN+rVV10 single point with density of states (20 atoms, 50 k-points, 400-point k-mesh for the density of states): 25 s on 16 vCPUs (Intel Xeon).", "r²SCAN+rVV10+SOC single point with density of states (20 atoms, 50 k-points, 400-point k-mesh for the density of states): 81 s on 16 vCPUs (Intel Xeon).", "Together these used 2.1 vCPU-hours."]}}